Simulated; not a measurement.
{"formula": "RbKSiOSeS", "space_group": "P-1", "property": "orbital make-up of the electronic states", "method": {"name": "r²SCAN+rVV10, with Löwdin's projections of the states", "program": "our DFT code", "known_error": "In our tests on 61 crystals, our DFT code and VASP agreed within 0.05 eV on a centre and 1 point on a share nine times in ten, but another choice of orbitals often changes a share by 10 to 60% of itself, and typically moves a centre by 0.1 eV, or by 0.3 for an early metal's d and 0.7 for a metal's p."}, "notes": ["Our DFT code projects the states on free atoms' orbitals, made orthogonal by Löwdin's method, and our own script averages over energy, so counts and shares are approximate.", "A shell's centre is the mean energy of the middle 80% of its filled states, over all its element's atoms, and its marks are the means around their 10% and 90% points. Its count includes its share of the bonds, so a formally empty shell has one too.", "Energies are from the valence-band top, and states are counted down to −12 eV, or −17 for Rb 4p and K 3p. A shell may have gaps between its marks, so its centre is a mean and needn't be a level. Weight in a distant band can pull a mark far out, and the centre too.", "The shares of the highest filled and the lowest empty state are means over any states that are degenerate with them. Those within 0.3 eV can differ, since a flatter band nearby can outweigh that state.", "These states are calculated without spin–orbit coupling, which would split Rb 4p and Se 4p.", "The remaining notes are on the crystal's structure and ground state.", "The gap in r²SCAN+rVV10 is typically 20 to 30% too narrow, by our tests."], "caution": "Some of these results are doubtful; see the notes after them.", "values": {"filled_shells": {"Rb 4p": {"electrons_per_atom": 6.0, "centre_eV": -10.03, "lower_mark_eV": -10.1, "upper_mark_eV": -9.9}, "K 3p": {"electrons_per_atom": 6.0, "centre_eV": -13.05, "lower_mark_eV": -13.2, "upper_mark_eV": -12.8}, "Si 3p": {"electrons_per_atom": 1.5, "centre_eV": -5.23, "lower_mark_eV": -11.6, "upper_mark_eV": -1.4}, "O 2p": {"electrons_per_atom": 5.1, "centre_eV": -4.5, "lower_mark_eV": -7.1, "upper_mark_eV": -2.3}, "Se 4p": {"electrons_per_atom": 4.9, "centre_eV": -1.07, "lower_mark_eV": -3.4, "upper_mark_eV": -0.2}, "S 3p": {"electrons_per_atom": 5.0, "centre_eV": -1.44, "lower_mark_eV": -3.9, "upper_mark_eV": -0.4}}, "shares_within_0.3_eV_of_the_valence_band_top_percent": {"Se 4p": 66, "S 3p": 28, "O 2p": 2, "Si 3p": 1, "the rest": 4}, "shares_within_0.3_eV_of_the_conduction_band_bottom_percent": {"Se 4p": 5, "S 3p": 3, "Si 3p": 3, "the rest": 88}, "shares_of_the_highest_filled_state_percent": {"Se 4p": 71, "S 3p": 25, "O 2p": 1, "Si 3p": 1, "the rest": 3}, "shares_of_the_lowest_empty_state_percent": {"Se 4p": 4, "S 3p": 2, "Si 3p": 2, "the rest": 92}}, "structure": {"cell": {"a": 6.803, "b": 6.975, "c": 7.003, "alpha": 83.59, "beta": 78.94, "gamma": 75.48}, "sites": [["Rb", "2i", 0.1118, 0.1839, 0.1816], ["K", "2i", 0.3625, 0.6005, 0.2986], ["Si", "2i", 0.3751, 0.0251, 0.6515], ["O", "2i", 0.3835, 0.9383, 0.4315], ["Se", "2i", 0.1494, 0.3152, 0.6828], ["S", "2i", 0.3669, 0.8086, 0.8766]], "relaxed_in": "r²SCAN+rVV10", "starting_structure": "a calculated one from the Open Quantum Materials Database"}, "ground_state": {"method": "r²SCAN+rVV10", "program": "our DFT code", "energy_above_hull_meV_per_atom": 35, "magnetic_order": "none"}, "notes_on_the_results": {"notes": ["What a shell has below the lowest energy that is counted, as in the 2s bands of N, O and F, is left out, so its count can be short. That limit may run through a band here, so the marks and centres of Si 3p may depend on it.", "The highest energy at which Rb 4p holds most of the states is −9.82 eV, and the next band begins 2.25 eV above that. The highest energy at which K 3p holds most of the states is −12.92 eV, and the next band begins 0.35 eV above that.", "The rest of the states lies in shells that aren't named, such as most elements' outer s, or in no orbital, as between the atoms. At the conduction-band bottom it is so large that the named shells are a poor description. Most metals' empty p shells aren't projected on, so their neighbours' counts and shares take in part of that weight.", "The remaining notes are on the crystal's structure and ground state.", "The crystal's relaxation moved far from the starting structure."]}, "run_times": {"this_property": ["Our DFT code, r²SCAN+rVV10 single point with density of states (12 atoms, 4×4×4 k-mesh, 648-point k-mesh for the density of states): 87 s on 16 vCPUs (Intel Xeon)."]}}